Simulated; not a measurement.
{"formula": "Hf3MoAl8", "space_group": "R3m", "property": "plasma frequency and Fermi velocity", "method": {"name": "r²SCAN", "program": "The DFT code and BoltzTraP2 26.3.1", "known_error": "In our tests on 28 metals, its plasma frequencies missed the measured ones by 13% in the median and were mostly too high, most of all in the magnets Fe and FeSn, at 1.7 and 2.6 times the measured."}, "notes": ["BoltzTraP2 interpolated the bands from 826 irreducible k-points. The sums over the Fermi surface are at 300 K, without spin–orbit coupling. The plasma frequency is Drude's, unscreened. All electrons are taken to have one mean free path λ, which isn't calculated. Correlations that make electrons heavier are left out."], "structure": {"cell": {"a": 5.185, "c": 25.449}, "sites": [["Hf", "3a", 0, 0, 0], ["Hf", "3a", 0, 0, 0.1271], ["Hf", "3a", 0, 0, 0.5046], ["Mo", "3a", 0, 0, 0.626], ["Al", "3a", 0, 0, 0.3143], ["Al", "3a", 0, 0, 0.8149], ["Al", "9b", 0.1662, 0.8338, 0.3969], ["Al", "9b", 0.166, 0.834, 0.8983]], "relaxed_in": "r²SCAN", "starting_structure": "a calculated one from the Alexandria database"}, "values": {"plasma_frequency_eV": 3.17, "rms_fermi_velocity_1e5_m_per_s": 4.16, "resistivity_times_mean_free_path_1e-16_ohm_m2": 21.8, "lowest_plasma_frequency_eV": 3.09, "highest_plasma_frequency_eV": 3.33, "resistivity_times_mean_free_path_along_best_axis_1e-16_ohm_m2": 20.6, "resistivity_times_mean_free_path_along_worst_axis_1e-16_ohm_m2": 22.5}, "ground_state": {"method": "r²SCAN", "program": "dft", "energy_above_hull_meV_per_atom": 88, "magnetic_order": "none"}, "notes_on_the_results": {"notes": ["The plasma frequency is 3.09 eV in the ab plane and 3.33 along c, with a root mean square of 3.17. On their own k-mesh, these sums have 0.37 states per eV and atom at the Fermi level.", "The resistivity times λ is 22.5 × 10⁻¹⁶ Ω m² in the ab plane and 20.6 along c, with a harmonic mean of 21.8."]}, "run_times": {"this_property": ["r²SCAN single point with band energies (12 atoms, 256 k-points, bands at 48 k-points): 36 s on 4 vCPUs (Intel Xeon).", "r²SCAN single point with band energies, 6 runs (12 atoms, 256 k-points): from 16 s (bands at 320 k-points) to 27 s (bands at 290 k-points) on 16 vCPUs, summing to 2.1 min.", "BoltzTraP2, band interpolation and Boltzmann transport, 4 runs (12 atoms, 5 bands): from 4 s (48 irreducible k-points) to 10 s (826 irreducible k-points) on 4 vCPUs (AMD EPYC), summing to 23 s.", "Together these used 38 vCPU-minutes."]}}